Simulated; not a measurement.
{"formula": "Ta3NbCr8", "space_group": "P3m1", "property": "relaxed structure and formation energy", "method": {"name": "r²SCAN", "program": "dft", "known_error": "On alloys and other crystals with few anions or none in our tests, it missed measured formation enthalpies by 0.05 eV per atom and volumes by 1.5% on average. Its competing phases and elements may have used any of our builds. Put on one zero, their energies agreed within 0.13 meV per atom in nine of ten, but about one magnetic run in fifty ended in another state."}, "notes": ["A learned potential took the relaxation's first steps, and DFT finished it. No distortion of lower symmetry was looked for, except any that an order of spins or orbitals brings, so the crystal may be unstable against one.", "The values with spin–orbit coupling rest on a further run, with no atom moved. All the others leave it out.", "The hull is built from a list of measured and predicted phases of these elements, in the same method. Most of those were relaxed by a learned potential and then loosely by DFT, which in a few left the potential's cell as it was.", "In our tests the cohesive energies of 22 transition metals missed by 0.4 eV per atom on average, and a compound carries its elements' errors in proportion.", "The states at the Fermi level are averaged over about 0.1 eV.", "A label such as Ta1 counts that element's sites, in the structure's order.", "The formation energy is relative to bcc Ta, bcc Nb and antiferromagnetic bcc Cr.", "Our list of phases has no other structure of this formula, so none was compared.", "r²SCAN puts the magnetic metals Cr, Fe and Co too low in energy beside many of their compounds, so one that has been made can seem unstable, most of all where that element is among its competing phases. In our tests, the formation energies of CoSb, Co₂P, Zr₂Co, HfCo₂, FeGe, FeSi and Cr₃Si lay about 0.1 to 0.2 eV per atom above measured ones, but those of Pt's alloys with Cr or Fe (CrPt₃, FePt, FePt₃ and Fe₃Pt) lay about as far below."], "values": {"formation_energy_eV_per_atom": 0.094, "energy_above_hull_meV_per_atom": 97, "cohesive_energy_eV_per_atom": 4.76, "band_gap_eV": 0.0, "states_at_fermi_level_per_eV_per_atom": 0.79, "unenhanced_sommerfeld_coefficient_mJ_per_K2_per_mol_of_atoms": 1.87, "density_g_per_cm3": 10.62, "volume_Å3_per_atom": 13.71, "magnetic_order": "none", "formation_energy_with_spin_orbit_eV_per_atom": 0.09, "band_gap_with_spin_orbit_eV": 0.0, "states_at_fermi_level_with_spin_orbit_per_eV_per_atom": 0.82, "dimensions_of_bonding": 3, "is_polar": true, "nearest_neighbours_Å": {"Cr–Cr": 2.39, "Ta–Cr": 2.83, "Nb–Cr": 2.84}, "neighbours": {"Ta1": "12 Cr (3 at 2.84, 3 at 2.85 and 6 at 2.87 Å), 3 Nb at 2.97 Å and 1 Ta at 3.04 Å", "Ta2": "12 Cr (3 at 2.84, 3 at 2.85 and 6 at 2.87 Å) and 4 Ta (3 at 2.97 and 1 at 3.04 Å)", "Ta3": "12 Cr (3 at 2.83, 3 at 2.85 and 6 at 2.87 Å), 3 Ta at 2.97 Å and 1 Nb at 3.05 Å", "Nb": "12 Cr (3 at 2.84, 3 at 2.85 and 6 at 2.87 Å) and 4 Ta (3 at 2.97 and 1 at 3.05 Å)", "Cr1": "6 Cr (3 at 2.45 and 3 at 2.46 Å) and 6 Ta at 2.85 Å [icosahedron]", "Cr2": "6 Cr at 2.46 Å, 3 Nb at 2.85 Å and 3 Ta at 2.85 Å [icosahedron]", "Cr3": "6 Cr (2 at 2.39, 2 at 2.46 and 2 at 2.48 Å), 5 Ta (1 at 2.83 and 4 at 2.87 Å) and 1 Nb at 2.84 Å [icosahedron]", "Cr4": "6 Cr at 2.39 to 2.48 Å, 4 Ta (2 at 2.84 and 2 at 2.87 Å) and 2 Nb at 2.87 Å [icosahedron]"}, "lowest_mixture_of_other_formulas": [{"formula": "Cr", "share_of_atoms": 0.667}, {"formula": "Ta", "space_group": "P-42_1m", "share_of_atoms": 0.194, "formation_energy_eV_per_atom": -0.01, "lies_below_the_elements_reference": true, "structure_is_from": "the Materials Project"}, {"formula": "Ta2Nb3", "space_group": "C2/m", "share_of_atoms": 0.139, "formation_energy_eV_per_atom": -0.005, "structure_is_by_analogy": true}], "energy_above_that_mixture_meV_per_atom": 97}, "structure": {"cell": {"a": 4.873, "c": 7.999}, "sites": [["Ta", "1a", 0, 0, 0], ["Ta", "1a", 0, 0, 0.3798], ["Ta", "1b", "1/3", "2/3", 0.4992], ["Nb", "1b", "1/3", "2/3", 0.8801], ["Cr", "1c", "2/3", "1/3", 0.4403], ["Cr", "1c", "2/3", "1/3", 0.9396], ["Cr", "3d", 0.4971, 0.5029, 0.1903], ["Cr", "3d", 0.8365, 0.1635, 0.6894]], "relaxed_in": "r²SCAN", "before_relaxation": {"source": "a calculated one from the Alexandria database", "space_group": "P3m1", "cell": {"a": 4.898, "c": 8.053}, "sites": [["Ta", "1a", 0, 0, 0], ["Ta", "1a", 0, 0, 0.3797], ["Ta", "1b", "1/3", "2/3", 0.4993], ["Nb", "1b", "1/3", "2/3", 0.88], ["Cr", "1c", "2/3", "1/3", 0.4404], ["Cr", "1c", "2/3", "1/3", 0.9396], ["Cr", "3d", 0.4971, 0.5029, 0.1903], ["Cr", "3d", 0.8365, 0.1635, 0.6894]]}}, "notes_on_the_results": {"notes": ["No lower state came from starting with parallel or opposed spins."]}, "run_times": {"relaxation_and_ground_state": ["The learned potential PET-OMat, first guess at the structure, which DFT may not use (12 atoms): 8 s on 4 vCPUs (AMD EPYC).", "r²SCAN single point, 20 runs (12 atoms): from 14 s (243 k-points, light settings) to 63 s (240 k-points, spin-polarised, light settings) on 4 vCPUs (Intel Xeon), summing to 13 min.", "r²SCAN single point, 9 runs (spin-polarised, light settings): from 23 s (12 atoms, 243 k-points) to 2.7 min (24 atoms, 144 k-points) on 16 vCPUs, summing to 8.8 min.", "r²SCAN relaxation, 5 runs (12 atoms): from 13 s (288 k-points, 6 steps) to 73 s (243 k-points, spin-polarised, 9 steps) on 16 vCPUs, summing to 4.2 min.", "r²SCAN single point (12 atoms, 240 k-points, spin-polarised, light settings): 85 s on 16 vCPUs (AMD EPYC).", "r²SCAN single point with band energies (12 atoms, 320 k-points, bands at 190 k-points): 12 s on 16 vCPUs (AMD EPYC).", "r²SCAN single point with density of states (12 atoms, 144 k-points, 1,152-point k-mesh for the density of states): 9 s on 16 vCPUs (AMD EPYC).", "r²SCAN+SOC single point with density of states (12 atoms, 144 k-points, 1,152-point k-mesh for the density of states): 26 s on 16 vCPUs (AMD EPYC).", "Together these used 4.9 vCPU-hours."]}}